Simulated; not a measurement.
{"reaction": "[Sn(OH)₄(H₂O)₂] + NH₃ ⇌ [Sn(NH₃)(OH)₄(H₂O)] + H₂O", "what": "Exchange of hydroxide, oxide or water for NH₃, to give Sn(IV) with 1 × ammonia, at a net charge of 0", "ligand": {"name": "ammonia", "as_a_neutral_molecule": "NH₃", "SMILES_without_its_movable_protons,_and_with_its_donors_numbered": "[NH3:1]"}, "about": "An equilibrium in water at 25 °C and infinite dilution, of the sort that decides what wet etches, cleans and polishes dissolve and keep in solution. A complex here has one central atom, and is given in its lowest form found, with whatever number of bound waters that has. Ions and ligands are crossed to fill series, so many of these species would really precipitate, polymerise or react further, or form too slowly to be seen, and none of that is considered.", "series": ["Exchange of hydroxide, oxide or water for NH₃, to give M(IV) with 1 × ammonia, at a net charge of 0", "Exchange of hydroxide, oxide or water for L, with a charge of 0, to give Sn(IV) with 1 × L, at a net charge of 0", "Exchange of hydroxide, oxide or water for NH₃, to give Sn(IV) with n × ammonia, at a net charge of 0", "Exchange of hydroxide, oxide or water for NH₃, to give Sn(IV) with 1 × ammonia, at a net charge of q"], "method": {"solvent": "There are two models of the water, both inside a continuum. The fuller one gives each solute 12 explicit outer waters, beyond any that are bound to its centre. The other has no outer waters. The continuum has no hydrogen bonds, and hydrates small or highly charged ions too weakly, so without outer waters a reaction that neutralises charge is often too favourable by many powers of ten.", "structures": "The learned potential OrbMol-v2, with a cheap continuum and corrections from DFT, searched the number of bound waters, the donors, the protons' places, the shape and the conformation. The lowest forms were then relaxed in B3LYP-D4 by PySCF, in C-PCM water with SMD's radii, with def2-SVP on H to F, def2-TZVP on heavier atoms (less the main groups' f functions), and diffuse functions on N, chalcogens and halogens. They were ranked by their free energy in ωB97M-V, the main method, less 8 kJ/mol for each bound water, which is our estimate of its gain from outer waters. The lowest was given outer waters, as were any close second and any likely form with one or two more bound waters, which may last only among outer ones. The lowest of those was then taken, by that method and the potential's vibrations, or by DFT's own where those were in doubt. It's used in every method. The model with no outer waters uses the form from which that cluster was begun, which needn't be its own lowest. Except under its clusters, a species is described below as it is with no outer waters.", "outer_waters": "The learned potential searched about 250 arrangements of the outer waters on that form, and B3LYP-D4 relaxed the whole of the likeliest cluster in which the solute keeps its protons and ligands. Its vibrations are from one-sided differences of DFT's forces, less the potential's estimate of their anharmonic error. A solute X has the chemical potential of X(H₂O)₁₂, less that of (H₂O)₁₂ at a twelfth of the liquid's concentration. One minimum so stands for the liquid's many arrangements. Bound waters may come off as it relaxes, which leaves more than 12 outer ones, and those further ones are subtracted at water's own chemical potential. The solute's conformation isn't searched again among the waters, so it may keep an inner hydrogen bond that they would really open. A free ligand, or an ion with only water's ligands, usually has the mean of two or three independent searches. Any CCSD(T) value with outer waters is ωB97M-V's, plus what CCSD(T) changes in the reaction without them, in which each proton is for this counted as H₃O⁺ less H₂O. There is none if a species has another form among the waters.", "free_energies": "All methods share the terms for nuclear motion: a rigid rotor with B3LYP-D4's unscaled harmonic vibrations, from differences of its forces, with Grimme's free-rotor entropy for modes under about 100 cm⁻¹. Small imaginary wavenumbers, which waters' nearly free turns often give, count as real. The terms include the spin's multiplicity and the symmetry number, which for a complex and its clusters is that of its donors on the nearest ideal polyhedron, halved if it's chiral and its ligand isn't. A linear complex has the whole molecule's, if that is larger. Other forms, conformers and orbital degeneracy aren't counted. Solutes are at 1 mol/L, and water is the pure liquid.", "energies": "Final energies are single points by PySCF, in the def2-TZVPD basis with density fitting, in SMD's continuum of water at 25 °C, with SMD18's radii for Br and I and at least 2 Å for each metal. Elements past Kr have def2's scalar-relativistic core potentials, and there is no other relativity, no spin–orbit coupling and no counterpoise correction. The second continuum is C-PCM, with 1.2 times the van der Waals radii (1.32 Å for H, and at least 2.4 Å for metals) and no surface tensions. The values in a vacuum are on the same structures. There most ions with two or more negative charges don't bind their last electrons, which only the basis holds in. CCSD(T) is a composite estimate of its basis limit in a vacuum, with ωB97M-V's solvation energy added: Hartree–Fock in quadruple zeta, MP2's correlation extrapolated from triple and quadruple zeta (both by PySCF), and Psi4's DLPNO-CCSD(T) less its local MP2 in triple zeta, with its normal cut-offs, but for a tight one on pairs and looser ones on triples. The bases are jun-cc-pV(n+d)Z for H, B to F and Al to Cl, cc-pwCVnZ for the d block, and aug-cc-pwCVnZ less its highest diffuse shell for the heavier p block, with core potentials from Cu on. The d block's outer cores and the heavier p block's d shells are correlated, and other cores are frozen. On 14 small reactions of ours, the local approximation was 0.014 eV (0.6% of their mean size) from canonical CCSD(T) on average, and at most 0.04 eV (3%), and bound every complex a little too weakly.", "water": "With outer waters, a water molecule's chemical potential is the step from (H₂O)₁₂ to (H₂O)₁₃, by the means of about 16 searches of each. Without them, it's that of one molecule in the continuum, at 55.34 mol/L.", "properties": "Charges, spins and Wiberg's bond orders are of ωB97M-V's orbitals in SMD, in intrinsic atomic orbitals that are built on the free atoms' Hartree–Fock orbitals. The frontier levels are that calculation's too, where the lowest empty one is often a diffuse state, and the dipole is about the centre of mass.", "tests": "Of 464 species that were searched again with twice the starts, 13 came out over 14 kJ/mol lower with outer waters, which is 2.5 powers of ten in a constant, and 13 as much higher. The largest fall was 25 kJ/mol. Of 925 searches of outer waters on ions that had several, 1 ended over 25 kJ/mol above their middle one, or the lower of two. Such a stray is left out, but wouldn't be noticed in a complex with a ligand, which nearly always has only one. In 189 reactions with no outer waters, ωB97M-V/def2-QZVPPD was 2.9 kJ/mol from the main method on average (4.2% of their free energies' mean size). In 189 reactions with no outer waters, ωB97M-V by Psi4 was 0.9 kJ/mol from the main method on average (1.3% of their free energies' mean size).", "runs": "The runs below include those on rival forms, whose warnings needn't apply to the forms that are used."}, "results": [{"model": "with 12 outer waters", "equation": "[Sn(OH)₄(H₂O)₂] + NH₃ ⇌ [Sn(NH₃)(OH)₄(H₂O)] + H₂O", "known_error": "We found too few measured constants of this sort to check it. As a rough guide, this is the check of our binding constants. Against 553 binding constants that were measured, or follow from measured constants, ωB97M-V's values with 12 outer waters were 2.5 powers of ten off on average (50% of their mean size), with a mean error of +1.8.", "scatter": "Independent searches of one solute's outer waters scatter by about 6 kJ/mol, which here is a standard deviation of about 1.3 in the value.", "log₁₀ K of exchange": {"ωB97M-V": 5.8, "PBE0-D3(BJ)": 5.6, "r²SCAN-D4": 4.7, "CCSD(T)": 6.0}, "agreement": "The 4 methods agree in sign, and span 1.3, or 22% of ωB97M-V's value. They share the structures and the model of the water, whose errors aren't in that spread."}, {"model": "with no outer waters", "equation": "[Sn(OH)₄(H₂O)₂] + NH₃ ⇌ [Sn(NH₃)(OH)₄(H₂O)] + H₂O", "known_error": "We found too few measured constants of this sort to check it. As a rough guide, this is the check of our binding constants. Against 553 binding constants that were measured, or follow from measured constants, ωB97M-V's values with no outer waters were 9.3 powers of ten off on average (185% of their mean size), with a mean error of +9.3.", "log₁₀ K of exchange": {"ωB97M-V": 5.5, "PBE0-D3(BJ)": 6.2, "r²SCAN-D4": 5.6, "LC-ωPBE-D3(BJ)": 6.4, "CCSD(T)": 5.6}, "agreement": "The 5 methods agree in sign, and span 0.9, or 16% of ωB97M-V's value. They share the structures and the model of the water, whose errors aren't in that spread.", "in_another_continuum": {"ωB97M-V in C-PCM": 4.8}}], "free_energy's_parts_kJ_per_mol": {"ωB97M-V energy in a vacuum": -33.6, "ωB97M-V SMD solvation": -11.8, "B3LYP-D4 nuclear motion, with spin and symmetry": 14.0, "total with no outer waters": -31.4, "ωB97M-V change to the model with outer waters": -2.0, "total with 12 outer waters": -33.4}, "species": [{"species": "[Sn(OH)₄(H₂O)₂]", "spin": "singlet", "coordination_number": 6, "shape": "distorted octahedral", "opposite_each_other": ["H₂O and OH", "H₂O and OH", "OH and OH"], "bonds_to_the_centre": [{"donor": "OH", "B3LYP-D4_lengths_Å": [2.021, 2.025, 2.031, 2.033], "ωB97M-V_bond_orders": [0.61, 0.6, 0.59, 0.59]}, {"donor": "H₂O", "B3LYP-D4_lengths_Å": [2.294, 2.31], "ωB97M-V_bond_orders": [0.26, 0.26]}], "ωB97M-V_charges_e": {"Sn": 1.96, "OH, on average": -0.58, "H₂O, on average": 0.17}, "most_positive_proton": {"on": "O", "ωB97M-V_charge_e": 0.441, "B3LYP-D4_bond_length_Å": 0.973}, "ωB97M-V_levels_eV": {"highest filled": -10.799, "lowest empty": 0.226}, "ωB97M-V_dipole_D": 6.47, "ωB97M-V_SMD_solvation_energy_kJ_per_mol": -150.7, "CCSD_T1_diagnostic": 0.0139, "B3LYP-D4_zero_point_energy_kJ_per_mol": 263.0, "symmetry_number": 2, "searched": {"relaxations by the learned potential": 264, "constitutions ranked by DFT": 7, "forms that DFT began to relax": 6}, "other_forms": [{"form": "[Sn(OH)₄(H₂O)]", "spin": "singlet", "shape": "trigonal bipyramidal", "donors": {"OH": 4, "H₂O": 1}, "free_energy_above_it_with_no_outer_waters_kJ_per_mol": {"ωB97M-V": 6.1, "PBE0-D3(BJ)": 0.9, "r²SCAN-D4": 8.9, "LC-ωPBE-D3(BJ)": 1.5}}, {"form": "[Sn(OH)₄]", "spin": "singlet", "shape": "tetrahedral", "donors": {"OH": 4}, "free_energy_above_it_with_no_outer_waters_kJ_per_mol": {"ωB97M-V": 16.1, "PBE0-D3(BJ)": 5.6, "r²SCAN-D4": 22.8, "LC-ωPBE-D3(BJ)": 7.2}}], "its_clusters_with_outer_waters": [{"hydrogen_bonds_given_to_the_outer_waters": 7, "hydrogen_bonds_taken_from_them": 8, "ωB97M-V_charge_on_them_e": -0.06, "B3LYP-D4_bonds_to_the_centre_Å": {"OH": [2.044, 2.057, 2.064, 2.069], "H₂O": [2.174, 2.203]}, "ωB97M-V_chemical_potential_less_that_with_no_outer_waters_kJ_per_mol": -13.4}, {"hydrogen_bonds_given_to_the_outer_waters": 8, "hydrogen_bonds_taken_from_them": 7, "ωB97M-V_charge_on_them_e": -0.03, "B3LYP-D4_bonds_to_the_centre_Å": {"OH": [2.028, 2.057, 2.068, 2.069], "H₂O": [2.182, 2.188]}, "ωB97M-V_chemical_potential_less_that_with_no_outer_waters_kJ_per_mol": -26.0}, {"hydrogen_bonds_given_to_the_outer_waters": 7, "hydrogen_bonds_taken_from_them": 8, "ωB97M-V_charge_on_them_e": -0.12, "B3LYP-D4_bonds_to_the_centre_Å": {"OH": [2.037, 2.054, 2.064, 2.07], "H₂O": [2.174, 2.179]}, "ωB97M-V_chemical_potential_less_that_with_no_outer_waters_kJ_per_mol": -25.1}]}, {"species": "NH₃", "spin": "singlet", "most_positive_proton": {"on": "N", "ωB97M-V_charge_e": 0.304, "B3LYP-D4_bond_length_Å": 1.023}, "ωB97M-V_most_negative_donor's_charge_e": -0.91, "ωB97M-V_levels_eV": {"highest filled": -10.225, "lowest empty": 1.528}, "ωB97M-V_dipole_D": 2.06, "ωB97M-V_SMD_solvation_energy_kJ_per_mol": -13.8, "CCSD_T1_diagnostic": 0.0081, "B3LYP-D4_zero_point_energy_kJ_per_mol": 88.7, "symmetry_number": 3, "searched": {"relaxations by the learned potential": 88, "constitutions ranked by DFT": 1, "forms that DFT began to relax": 1}, "its_clusters_with_outer_waters": [{"hydrogen_bonds_given_to_the_outer_waters": 0, "hydrogen_bonds_taken_from_them": 1, "ωB97M-V_charge_on_them_e": -0.11, "ωB97M-V_chemical_potential_less_that_with_no_outer_waters_kJ_per_mol": 13.4}, {"hydrogen_bonds_given_to_the_outer_waters": 0, "hydrogen_bonds_taken_from_them": 1, "ωB97M-V_charge_on_them_e": -0.12, "ωB97M-V_chemical_potential_less_that_with_no_outer_waters_kJ_per_mol": 7.4}, {"hydrogen_bonds_given_to_the_outer_waters": 1, "hydrogen_bonds_taken_from_them": 1, "ωB97M-V_charge_on_them_e": -0.1, "ωB97M-V_chemical_potential_less_that_with_no_outer_waters_kJ_per_mol": 12.0}]}, {"species": "[Sn(NH₃)(OH)₄(H₂O)]", "spin": "singlet", "coordination_number": 6, "shape": "distorted octahedral", "opposite_each_other": ["H₂O and OH", "NH₃ and OH", "OH and OH"], "bonds_to_the_centre": [{"donor": "NH₃", "B3LYP-D4_lengths_Å": [2.241], "ωB97M-V_bond_orders": [0.39]}, {"donor": "OH", "B3LYP-D4_lengths_Å": [2.038, 2.041, 2.045, 2.045], "ωB97M-V_bond_orders": [0.58, 0.58, 0.57, 0.58]}, {"donor": "H₂O", "B3LYP-D4_lengths_Å": [2.342], "ωB97M-V_bond_orders": [0.24]}], "ωB97M-V_charges_e": {"Sn": 1.94, "NH₃": 0.27, "H₂O": 0.16, "OH, on average": -0.59}, "most_positive_proton": {"on": "O", "ωB97M-V_charge_e": 0.436, "B3LYP-D4_bond_length_Å": 0.972}, "ωB97M-V_levels_eV": {"highest filled": -10.624, "lowest empty": 0.312}, "ωB97M-V_dipole_D": 6.55, "ωB97M-V_SMD_solvation_energy_kJ_per_mol": -145.5, "CCSD_T1_diagnostic": 0.0137, "B3LYP-D4_zero_point_energy_kJ_per_mol": 299.9, "symmetry_number": 1, "searched": {"relaxations by the learned potential": 264, "constitutions ranked by DFT": 5, "forms that DFT began to relax": 6}, "B3LYP-D4_harmonic_wavenumbers_cm⁻¹": "71 97 115 123 134 143 150 168 173 182 192 198 209 216 234 256 367 480 492 514 535 542 615 672 682 811 823 842 856 1244 1568 1572 1578 3446 3559 3561 3735 3789 3790 3793 3794 3813", "B3LYP-D4_atoms_Å": "Sn 0.000 0.000 0.000; N -0.651 0.908 -1.943; H -1.348 1.644 -1.798; H -1.072 0.206 -2.558; H 0.137 1.327 -2.445; O -1.357 1.695 0.877; O 0.971 -1.418 -1.101; O 1.386 1.494 -0.034; O 0.588 -0.541 1.883; O -1.830 -0.907 0.094; H 1.511 -1.983 -0.528; H 1.919 1.474 0.775; H -2.091 1.367 1.424; H -1.744 -1.829 -0.195; H -0.024 -1.200 2.246; H -0.874 2.329 1.434", "its_clusters_with_outer_waters": [{"hydrogen_bonds_given_to_the_outer_waters": 7, "hydrogen_bonds_taken_from_them": 7, "ωB97M-V_charge_on_them_e": -0.19, "B3LYP-D4_bonds_to_the_centre_Å": {"NH₃": [2.236], "OH": [2.03, 2.056, 2.063, 2.068], "H₂O": [2.241]}, "ωB97M-V_chemical_potential_less_that_with_no_outer_waters_kJ_per_mol": -21.6}], "the_first_cluster's_B3LYP-D4_atoms_Å": "Sn 0.000 0.000 0.000; N -0.578 0.563 -2.085; H -0.964 1.510 -2.101; H -1.290 -0.075 -2.462; H 0.228 0.545 -2.715; O -1.069 1.918 0.450; O 0.932 -1.664 -0.698; O 1.676 1.180 -0.230; O 0.344 -0.260 2.010; O -1.859 -0.888 0.181; H 1.799 -1.858 -0.284; H 1.582 2.061 0.173; H -1.927 1.772 0.929; H -2.113 -1.347 -0.648; H -0.385 -0.773 2.415; H -0.509 2.583 0.943; O 4.194 0.409 0.436; H 3.280 0.707 0.192; H 4.126 -0.568 0.382; O -3.429 0.973 1.327; H -3.509 0.751 2.267; H -3.005 0.176 0.909; O 1.683 -0.694 -4.580; H 1.146 -0.179 -5.201; H 2.035 -0.031 -3.938; O -2.248 -1.926 -2.443; H -1.380 -2.279 -2.771; H -2.933 -2.493 -2.825; O 4.049 0.751 3.114; H 4.206 0.685 2.133; H 4.894 1.007 3.512; O 2.504 -1.617 2.969; H 1.704 -1.149 2.613; H 3.116 -0.886 3.193; O 2.663 1.143 -2.763; H 2.303 1.202 -1.839; H 2.621 2.046 -3.110; O 1.452 1.737 3.457; H 2.404 1.497 3.406; H 0.996 0.996 2.979; O -1.879 -2.026 2.627; H -2.622 -1.638 3.112; H -1.998 -1.720 1.690; O 3.412 -2.272 0.519; H 3.815 -3.149 0.449; H 3.131 -2.165 1.469; O 0.299 -2.632 -3.086; H 0.588 -2.325 -2.182; H 0.721 -1.979 -3.689; O 0.778 3.463 1.536; H 0.631 4.369 1.847; H 1.079 2.934 2.327"}], "run_times": ["a search by a learned potential (OrbMol-v2, with a cheap continuum), with single points by B3LYP-D4 in C-PCM water in PySCF, 4 runs (3 to 16 atoms): 18 to 136 s each on 8 vCPUs (AMD EPYC, Intel Xeon).", "relaxation of the likeliest forms by B3LYP-D4 in C-PCM water, in PySCF, 2 runs (15 to 16 atoms): 237 to 380 s each on 8 vCPUs (AMD EPYC, Intel Xeon).", "a search by a learned potential (OrbMol-v2, with a cheap continuum), with single points and forces by B3LYP-D4 in C-PCM water in PySCF, 2 runs (15 to 16 atoms): 128 to 153 s each on 8 vCPUs (AMD EPYC, Intel Xeon).", "relaxation of the likeliest forms by B3LYP-D4 in C-PCM water, in PySCF, 2 runs (3 to 4 atoms): 17 to 23 s each on 4 vCPUs (AMD EPYC).", "vibrations by B3LYP-D4 in C-PCM water, in PySCF, 4 runs (3 to 12 atoms): 5 to 327 s each on 4 vCPUs (AMD EPYC).", "def2-TZVPD single points in PySCF, in four functionals in SMD water, and in ωB97M-V also in C-PCM and a vacuum, 9 runs (3 to 16 atoms): 11 to 307 s each on 4 vCPUs (AMD EPYC).", "vibrations by B3LYP-D4 in C-PCM water, in PySCF, 2 runs (15 to 16 atoms): 170 to 179 s each on 16 vCPUs (AMD EPYC, Intel Xeon).", "a search of outer waters by a learned potential (OrbMol-v2, with a cheap continuum), 7 runs (40 to 52 atoms): 502 to 860 s each on 32 vCPUs (AMD EPYC, Intel Xeon).", "relaxation with outer waters by B3LYP-D4 in C-PCM water, in PySCF, 7 runs (40 to 52 atoms): 252 to 753 s each on 16 vCPUs (AMD EPYC, Intel Xeon).", "vibrations with outer waters by B3LYP-D4 in C-PCM water, in PySCF, 11 runs (40 to 52 atoms): 763 to 1,917 s each on 32 vCPUs (AMD EPYC, Intel Xeon).", "def2-TZVPD single points in PySCF, in three functionals in SMD water, 4 runs (51 to 52 atoms): 943 to 1,234 s each on 16 vCPUs (AMD EPYC, Intel Xeon).", "def2-TZVPD single points in PySCF, in three functionals in SMD water, 3 runs (40 atoms): 663 to 699 s each on 8 vCPUs (AMD EPYC)."]}